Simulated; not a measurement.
{"property": "capture of carriers at a defect's level", "host": "monoclinic ZrO₂", "formula": "ZrO2", "space_group": "P2_1/c", "defect": "Sb on a site of Zr", "symbol": "Sb_Zr", "level": "(0/-1)", "series": ["Capture at the levels of Sb_Zr in monoclinic ZrO₂", "Capture at the (0/-1) level of Sb_Zr in monoclinic ZrO₂, alone and with a neighbouring defect", "Capture at the (0/-1) level of defects on a site of Zr in monoclinic ZrO₂", "Capture at the (0/-1) level of Sb on a cation's site, in several hosts"], "method": "Every value is calculated by DFT, and not measured, in our plane-wave PAW DFT code. Each is under its method's name: the screened hybrid HSE06; DD-r²SCAN, which is r²SCAN with a share of 1/ε∞ = 0.206 of unscreened exact exchange; the middle-range hybrid HISS; or plain r²SCAN, whose gap is too narrow. The cell has 144 sites, on r²SCAN's lattice, with one mean-value k-point and smooth cutoffs centred on 510 eV (HSE06 and HISS) and 540 eV (DD-r²SCAN and r²SCAN). Each charge's start came from a search of many sites, shapes and spins in r²SCAN and HSE06. HSE06 relaxed those starts. To find two states that a downhill path joins, one charge's structure is then given the other charge and relaxed. Each method relaxed both states at those spins, and followed each along the line through the minima, with closed shells kept unpolarised. Lower electronic states were searched for at both minima's structures, and not at the other points. The points take a looser SCF tolerance than the default, which moved a test's energy by under 0.2 meV. Where the carrier leaves its orbital on the defect, the difference of the two curves is extended as a straight line. Levels have Kumagai and Oba's correction (Phys. Rev. B 89, 195205), and count from that method's own band edges. The ions beyond the cell are added, as a second vibration that a point charge displaces, to the relaxation energies, Huang–Rhys factors, light, barriers and cross-sections. Cross-sections follow Alkauskas, Yan and Van de Walle (Phys. Rev. B 90, 075202), on each method's anharmonic curves. All take HSE06's electron–phonon coupling with the bands within 26 meV of the edge, uncorrected for the cell's charge, and a point charge's Sommerfeld factor at HSE06's harmonic mean mass. That analysis is by our own code. There is no spin–orbit coupling, dispersion term, vibrational entropy or narrowing of the gap by vibrations.", "lab_check": {"result": "This kind missed most of the marks that were set before it was compared with measurements. Only its levels passed. The figures are HSE06's, mostly for Si, Ge and GaN, and no gate oxide or silicon nitride was checked.", "levels": "Passed in HSE06 and DD-r²SCAN, and missed in the other two. 55 of 57 were found, and missed by 0.13 eV on average (10% of the gap), and by up to 0.67. DD-r²SCAN's missed by 0.13, HISS's by 0.18 and r²SCAN's by 0.28. Differences within a host missed by 0.14 eV, which is 90% of their mean size, though those over 0.2 eV had the right sign in 93% of pairs. The only three in oxides (Ga₂O₃ and ZnO) were all about 0.4 eV too shallow (34 to 71% of their depth). HSE06's gaps of GaN and AlN are 8% too narrow, and the other hybrids' 5 to 16% too wide. Oxides' gaps may be further off.", "relaxation_energies": "Missed. 20 were too large by 0.17 eV on average (53% of the measured mean), as an offset and not a factor, and the other hybrids' were larger still. In GaN about 0.07 eV of that comes from how the measured ones are defined. Changes within a host were good to 28%, and those over 0.1 eV had the right sign in 96% of pairs. Ten phonon energies were 37% too low, largely as they leave out the ions beyond the cell.", "light": "Missed. All 16 energies were too low, by 0.45 eV on average (17%; DD-r²SCAN's missed by 12% and HISS's by 11%) and by up to 1.3 in ZnO, though changes over 0.2 eV within a host all had the right sign. Ten widths in GaN were within 11% on average, but their order was unreliable.", "cross_sections": "Missed badly. 30 of 44 got a value. The 16 that release under three times their relaxation energy were off by a median factor of 10, and by up to 10⁵. The other 14 were off by a median factor of about 6,000, and by up to 10¹⁰ or more, nearly all too low, as were all 7 at attractive centres.", "barriers": "Missed. The cross-sections' own had a value for only 11, which missed by 0.02 eV on average, or as much as their size. Of the 16 classical barriers on the curves, 8 were under 0.1 eV, and the rest were 0.12 to 2.3 eV. So a high barrier or a small cross-section here doesn't show that the real capture is slow."}, "known_error": "A random sample, of 69 levels of 25 defects, was repeated in HSE06 in a cell about twice as large, at one k-point. In gaps over 2 eV the levels moved by 0.3% of the gap on average, the relaxation energies by 1.5% of their mean and the barriers by 5% of theirs. In narrower gaps those were 1.3%, 7% and 27%, the last mostly in a few cases. Cross-sections typically moved under twofold, but at worst by over 10⁵ (in Ge). By the later, fuller set of those repeats, about one in nine distances between the minima, and one in seven Huang–Rhys factors, moved by 10% or more. Searching 26 crossings in all coordinates changed their barriers by about 20% of their mean, and lowered 5 by over 0.1 eV. In a small cell, VASP's HSE06 repeated 172 sums of the two relaxation energies to 0.3% of their mean in the wider gaps, and to 0.5% in the narrower. In one more it ended in another electronic state, and was 55% higher. A barrier that rests on an extended curve is rough. Searching 47 defects again, with three times the random moves, found a state that was over 0.1 eV lower at 5 of their 154 stable charges (3%), all in oxides.", "definitions": "Q is the mass-weighted distance along the straight line from the higher charge's minimum (x = 0) to the lower's (x = 1). A charge's relaxation energy is its energy at the other's structure above its own minimum. Its phonon energy is from the cell's curvature along Q about that minimum, and its Huang–Rhys factor counts the phonons in its relaxation. A barrier on the curves is the least classical energy at which the two states meet, with the carrier at its band's edge. Tunnelling or a crossing off the line can make a real activation energy far lower, and a repulsive centre's field adds to it. Marcus's is (released − λ)²/4λ, for the mean relaxation energy λ, where the two are within twofold. A capture is inverted if it releases more than the final charge's relaxation energy. Light's energies are vertical ones, between the level and that band's edge. They're given where they lie in the gap and both charges keep the carrier on the defect, and don't show that it glows. A width is at half height, for a Gaussian. It takes one vibration along the line for all those in the cell, and so is narrower than they would give wherever soft and stiff ones both take part. A cross-section is for direct capture by many phonons alone, into one final structure, and is the coefficient over √(3kT/m), with the density-of-states mass. It leaves out capture through excited or hydrogen-like states, other vibrations, Auger capture and light, so a real one can be far larger. The carrier is taken to be in its band, though many oxides trap holes by themselves. A host's atom between the sites, with an empty site beside it, has sometimes just swung aside by about 1 Å, with its bonds whole. A small v is a vacancy.", "notes_with_values_in_HSE06_unless_they_name_another_method": ["In this host HSE06 traps a hole with no defect, about 0.18 eV from its band's edge. So a defect binds one only by as much as its level is deeper than that.", "Some of these results are doubtful; see the notes after them."], "band_gap_eV": {"HSE06": 5.29, "DD-r²SCAN": 6.01, "HISS": 6.14, "r²SCAN": 4.15}, "level_above_valence_band_eV": {"HSE06": 2.79, "DD-r²SCAN": 3.23, "HISS": 3.36, "r²SCAN": 2.19}, "distance_between_the_minima_u½Å": {"HSE06": 2.17, "DD-r²SCAN": 2.39, "HISS": 2.41, "r²SCAN": 2.07}, "longest_move_of_an_atom_Å": {"HSE06": 0.2, "DD-r²SCAN": 0.2, "HISS": 0.21, "r²SCAN": 0.19}, "part_of_each_relaxation_energy_from_ions_beyond_the_cell_eV": 0.27, "states": [{"charge": 0, "net_spin_μB": 1, "structure_in_HSE06": "One Sb lies on a 7-fold site of Zr, with 7 O at 2.00 to 2.55 Å.", "relaxation_energy_eV": {"HSE06": 1.11, "DD-r²SCAN": 1.18, "HISS": 1.26, "r²SCAN": 1.01}, "phonon_energy_meV": {"HSE06": 41, "DD-r²SCAN": 40, "HISS": 41, "r²SCAN": 40}, "Huang_Rhys_factor": {"HSE06": 23.0, "DD-r²SCAN": 26.0, "HISS": 27.0, "r²SCAN": 21.0}}, {"charge": -1, "net_spin_μB": 0, "structure_in_HSE06": "One Sb lies on a 7-fold site of Zr, with 7 O at 2.04 to 2.62 Å.", "relaxation_energy_eV": {"HSE06": 1.18, "DD-r²SCAN": 1.25, "HISS": 1.35, "r²SCAN": 1.05}, "phonon_energy_meV": {"HSE06": 39, "DD-r²SCAN": 37, "HISS": 38, "r²SCAN": 39}, "Huang_Rhys_factor": {"HSE06": 26.0, "DD-r²SCAN": 30.0, "HISS": 31.0, "r²SCAN": 23.0}}], "electron_capture": {"reaction": "Sb_Zr(0) + e⁻ → Sb_Zr(-1)", "centre": "neutral", "energy_released_eV": {"HSE06": 2.5, "DD-r²SCAN": 2.78, "HISS": 2.78, "r²SCAN": 1.96}, "Marcus's_barrier_eV": {"HSE06": 0.4, "DD-r²SCAN": 0.5, "HISS": 0.42, "r²SCAN": 0.21}, "emitted_light_eV": {"HSE06": 1.32, "DD-r²SCAN": 1.53, "HISS": 1.43, "r²SCAN": 0.91}, "its_width_at_0_K_eV": {"HSE06": 0.58, "DD-r²SCAN": 0.58, "HISS": 0.61, "r²SCAN": 0.54}, "absorbed_light_that_frees_the_carrier_eV": {"HSE06": 3.61, "DD-r²SCAN": 3.96, "HISS": 4.04, "r²SCAN": 2.98}, "direct_multiphonon_cross_section_at_300_K_cm²": {"HSE06": 1.3e-18, "DD-r²SCAN": 1e-19, "HISS": 8.7e-19, "r²SCAN": 5.7e-17}, "its_range_among_the_hybrids_in_decades": 1.1, "in_HSE06": {"coupling_eV_per_u½Å": 0.023, "coupling_taken_at": "Sb_Zr(-1)", "Sommerfeld_factor_at_300_K": 1.0, "coefficient_at_300_K_cm³_per_s": 8.4e-12, "cross_section_cm²": {"150 K": 4.6e-19, "450 K": 4.3e-18}, "its_activation_energy_near_300_K_eV": 0.07}}, "hole_capture": {"reaction": "Sb_Zr(-1) + h⁺ → Sb_Zr(0)", "centre": "attractive", "energy_released_eV": {"HSE06": 2.79, "DD-r²SCAN": 3.23, "HISS": 3.36, "r²SCAN": 2.19}, "Marcus's_barrier_eV": {"HSE06": 0.59, "DD-r²SCAN": 0.83, "HISS": 0.81, "r²SCAN": 0.33}, "emitted_light_eV": {"HSE06": 1.68, "DD-r²SCAN": 2.05, "HISS": 2.1, "r²SCAN": 1.18}, "its_width_at_0_K_eV": {"HSE06": 0.53, "DD-r²SCAN": 0.53, "HISS": 0.55, "r²SCAN": 0.51}, "absorbed_light_that_frees_the_carrier_eV": {"HSE06": 3.97, "DD-r²SCAN": 4.48, "HISS": 4.71, "r²SCAN": 3.24}, "doubts_on_the_cross_section": "An attractive centre often captures much faster through its hydrogen-like states.", "direct_multiphonon_cross_section_at_300_K_cm²": {"HSE06": 6e-22, "DD-r²SCAN": 1e-24, "HISS": 1.1e-24, "r²SCAN": 5.8e-19}, "its_range_among_the_hybrids_in_decades": 2.8, "in_HSE06": {"coupling_eV_per_u½Å": 0.0037, "coupling_taken_at": "Sb_Zr(0)", "Sommerfeld_factor_at_300_K": 13.0, "coefficient_at_300_K_cm³_per_s": 3.9e-15, "cross_section_cm²": {"150 K": 1.7e-22, "450 K": 3.7e-21}, "its_activation_energy_near_300_K_eV": 0.09}}, "agreement_between_methods": {"the_level_lies": {"in the gap's upper half": "HSE06, DD-r²SCAN, HISS and r²SCAN"}, "the_lower_barrier_on_the_curves_is": {"the electron's": "HSE06, DD-r²SCAN, HISS and r²SCAN"}, "the_electron's_capture_is": {"inverted": "HSE06, DD-r²SCAN, HISS and r²SCAN"}, "the_hole's_capture_is": {"inverted": "HSE06, DD-r²SCAN, HISS and r²SCAN"}, "range_of_λ_among_the_hybrids_as_percent_of_its_mean": 13}, "atoms_in_HSE06": {"orbital_that_takes_the_carrier": "By Löwdin's projections at x = 0.5 and one k-point, which can make like atoms differ, it has 39% on Sb1 (mostly s), 9% on O6 (mostly p), 6% on O2 (mostly p), 6% on O1 (mostly p) and 6% on O4 (mostly p), and 2% on the half of the atoms that is furthest from the defect.", "bonds_and_near_distances_that_change_most_Å_from_0_to_-1": ["O5–Sb1 2.276 → 2.530", "O6–Sb1 2.305 → 2.544", "O4–Sb1 2.229 → 2.454", "O6–Zr3 2.234 → 2.116", "O6–Zr1 2.229 → 2.158", "Zr2–O5 2.145 → 2.079"], "columns": "atom | place at x = 0, in Å from the defect's middle | move to x = 1, in Å | moments at x = 0 and 1, in μB | Bader charges likewise", "nearest_atoms": ["Sb1 | 0.00 0.00 0.00 | 0.09 -0.04 -0.03 | 0.32 0.00 | 2.54 2.10", "O1 | 1.67 1.09 0.23 | 0.12 -0.04 0.00 | 0.07 0.00 | -1.33 -1.35", "O2 | 1.07 -1.52 -0.83 | 0.04 -0.08 -0.02 | 0.09 0.00 | -1.32 -1.35", "O3 | 0.68 -0.69 1.80 | 0.03 -0.04 0.02 | 0.04 0.00 | -1.34 -1.35", "O4 | -1.67 -1.17 0.91 | -0.11 -0.08 0.10 | 0.09 0.00 | -1.36 -1.38", "O5 | -1.20 1.56 1.14 | -0.13 0.10 0.05 | 0.06 0.00 | -1.36 -1.36", "O6 | -0.80 1.50 -1.56 | -0.09 0.13 -0.12 | 0.12 0.00 | -1.34 -1.36", "O7 | -1.31 -1.16 -1.86 | -0.02 -0.03 -0.04 | 0.04 0.00 | -1.36 -1.37", "Zr1 | -1.91 0.41 -3.15 | 0.00 0.02 0.00 | 0.01 0.00 | 2.73 2.72", "Zr2 | -0.52 3.04 2.53 | -0.02 0.01 -0.01 | 0.01 0.00 | 2.73 2.72", "Zr3 | 0.32 3.02 -2.74 | -0.02 0.00 0.00 | 0.01 0.00 | 2.73 2.73"]}, "curves_in_HSE06": {"columns": "x | Q in u½Å | the cell's energy in eV above its own minimum, of Sb_Zr(0) | of Sb_Zr(-1). Brackets mark a point that the curve leaves out, as one charge's electrons are changing their state there or before it, and a dash one that wasn't obtained.", "points": ["-1.56 | -3.39 | 2.525 | –", "-1.14 | -2.47 | 1.391 | (3.888)", "-0.76 | -1.66 | 0.613 | 2.780", "-0.39 | -0.85 | 0.155 | 1.764", "0.00 | 0.00 | 0.000 | 0.909", "0.25 | 0.54 | 0.058 | 0.507", "0.50 | 1.08 | 0.225 | 0.222", "0.75 | 1.63 | 0.489 | 0.055", "1.00 | 2.17 | 0.841 | 0.000", "1.40 | 3.03 | 1.560 | 0.133", "1.85 | 4.02 | 2.573 | 0.587", "2.33 | 5.06 | 3.814 | 1.385", "2.85 | 6.19 | (5.155) | 2.582"]}, "host_crystal": {"primitive_cell_Å": ["5.1534 0.0000 -0.0098", "0.0000 5.2249 0.0000", "-0.8617 0.0000 5.2606"], "supercell_matrix": [[-1, -2, -1], [1, -2, 1], [-2, 1, 1]], "nearest_image_Å": 12.5, "means_over_directions_in_r²SCAN": {"optical_permittivity": 4.86, "static_permittivity": 20.1, "mean_longitudinal_optical_phonon_meV": 87}, "masses_of_one_band_and_valley_in_HSE06": {"electron": {"density_of_states": 3.1, "harmonic_mean": 1.4}, "hole": {"density_of_states": 3.3, "harmonic_mean": 2.6}}}, "notes_on_the_results": {"notes_with_values_in_HSE06_unless_they_name_another_method": ["Sb_Zr(0) is never the lowest charge (a negative U), by at least 0.37 eV: +1 and -1 are equal at 3.16 eV from the valence band's edge."]}, "run_times": ["HSE06 relaxation and search for lower electronic states in our DFT code, 3 runs (144 atoms): 23 to 25 s each on one H100.", "HSE06 in our DFT code: both charges' relaxations, the points of both curves, and the searches for lower electronic states (144 atoms): 171 s on one H100.", "HSE06 relaxation of the perfect supercell, and band edges in the primitive cell, in our DFT code (144 atoms): 16 s on one H200.", "HSE06 electron–phonon couplings with the band edges in our DFT code (144 atoms): 130 s on one H100.", "DD-r²SCAN in our DFT code: both charges' relaxations, the points of both curves, and the searches for lower electronic states (144 atoms): 217 s on one H100.", "DD-r²SCAN relaxation of the perfect supercell, and band edges in the primitive cell, in our DFT code (144 atoms): 24 s on one H200.", "HISS in our DFT code: both charges' relaxations, the points of both curves, and the searches for lower electronic states (144 atoms): 259 s on one H100.", "HISS relaxation of the perfect supercell, and band edges in the primitive cell, in our DFT code (144 atoms): 33 s on one H200.", "r²SCAN in our DFT code: both charges' relaxations, the points of both curves, and the searches for lower electronic states (144 atoms): 697 s on 32 vCPUs (AMD EPYC 9755).", "r²SCAN relaxation of the perfect supercell, and band edges in the primitive cell, in our DFT code (144 atoms): 12 s on 32 vCPUs (AMD EPYC)."]}